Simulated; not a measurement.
{"series": "Core levels after adsorption of trimethylsilyl compounds, Me3SiX, on bare MgO(100)", "what_changes": "the group X", "about": "These values are gathered from the members' own records, and the series may have further members that aren't given here. A pair of members is compared in the methods that have both. The methods disagree on it if two put it in opposite orders, each by more than any stated margin, and it's otherwise too close to tell if one is within that margin. Signs are counted likewise. A percentage is null where the mean size is within the margin. Agreement between methods doesn't show that they're right.", "quantities": [{"quantity": "Si 2p3/2 binding energy from the clean face's vacuum level, in eV", "methods_and_checks": ["Plane-wave PAW DFT in VASP 6.6.1, as the difference of total energies with and without a core hole, corrected on a surface for the hole's periodic images. Each functional takes the same structure, which r²SCAN+rVV10 in our DFT code relaxed, mostly from a learned potential's proposal. Each element's binding energies are tied to one measured line, so the functionals' agreement on their size shows little, and it's their changes between members that test them. The runs have a frozen core, and on our test molecules r²SCAN's 2p shifts of Al, Si, P and S were on average 6 to 7% larger than all-electron PySCF's, by up to 0.6 eV, and some metals' were off by as large a share or more. A small shift whose initial- and final-state parts nearly cancel can be off by a larger one. A member with unlike atoms of an element gives the sort that its note names. Unless the quantity names an element, that atom can be of another element from one member to the next, as the one that binds comes first. Outside metals each face has its own zero, its vacuum level, so a change of binding energy between faces includes that of their potentials, and spectra wouldn't show it as it stands. Members can differ in their site and coverage, and their own records have the known errors."], "members": [{"member": "SiMe3Cl", "note": "2p3/2 of Si in SiMe3Cl, bonded to 3 C and Cl; its sort is unchecked against measurements", "r²SCAN": 106.46, "HSE06": 106.5, "PBEsol": 106.38}, {"member": "SiMe3(NMe2)", "note": "2p3/2 of Si in SiMe3(NMe2), bonded to N and 3 C; its sort is unchecked against measurements", "r²SCAN": 105.74, "HSE06": 105.75, "PBEsol": 105.69}, {"member": "SiMe3(NHSiMe3)", "note": "2p3/2 of Si in SiMe3(NHSiMe3) (which has no bond to the surface), bonded to N and 3 C; its sort is unchecked against measurements", "r²SCAN": 105.43, "HSE06": 105.42, "PBEsol": 105.37}], "agreement": {"margin": 0.1, "all methods": {"on_each_member's_sign": {"agree": 3, "disagree": 0}, "on_each_pair's_order": {"agree": 3, "disagree": 0}}, "HSE06 against r²SCAN": {"on_each_member's_sign": {"agree": 3, "disagree": 0}, "on_each_pair's_order": {"agree": 3, "disagree": 0}, "mean_difference": 0.0133, "mean_absolute_difference_as_percent_of_the_mean_size": 0.0, "mean_absolute_difference_in_changes_between_members_as_percent_of_their_mean_size": 4.9}, "PBEsol against r²SCAN": {"on_each_member's_sign": {"agree": 3, "disagree": 0}, "on_each_pair's_order": {"agree": 3, "disagree": 0}, "mean_difference": -0.0633, "mean_absolute_difference_as_percent_of_the_mean_size": 0.1, "mean_absolute_difference_in_changes_between_members_as_percent_of_their_mean_size": 2.9}}}, {"quantity": "shift of the named atom's line from the free molecule's, in eV", "methods_and_checks": ["Plane-wave PAW DFT in VASP 6.6.1, as the difference of total energies with and without a core hole, corrected on a surface for the hole's periodic images. Each functional takes the same structure, which r²SCAN+rVV10 in our DFT code relaxed, mostly from a learned potential's proposal. Each element's binding energies are tied to one measured line, so the functionals' agreement on their size shows little, and it's their changes between members that test them. The runs have a frozen core, and on our test molecules r²SCAN's 2p shifts of Al, Si, P and S were on average 6 to 7% larger than all-electron PySCF's, by up to 0.6 eV, and some metals' were off by as large a share or more. A small shift whose initial- and final-state parts nearly cancel can be off by a larger one. A member with unlike atoms of an element gives the sort that its note names. Unless the quantity names an element, that atom can be of another element from one member to the next, as the one that binds comes first. Outside metals each face has its own zero, its vacuum level, so a change of binding energy between faces includes that of their potentials, and spectra wouldn't show it as it stands. Members can differ in their site and coverage, and their own records have the known errors."], "members": [{"member": "SiMe3Cl", "note": "2p3/2 of Si in SiMe3Cl, bonded to 3 C and Cl; counted from free SiMe3Cl's Si bonded to 3 C and Cl; its sort is unchecked against measurements", "r²SCAN": -0.45, "HSE06": -0.45, "PBEsol": -0.52}, {"member": "SiMe3(NMe2)", "note": "2p3/2 of Si in SiMe3(NMe2), bonded to N and 3 C; counted from free SiMe3(NMe2)'s Si bonded to N and 3 C; its sort is unchecked against measurements", "r²SCAN": -0.11, "HSE06": -0.13, "PBEsol": -0.17}, {"member": "SiMe3(NHSiMe3)", "note": "2p3/2 of Si in SiMe3(NHSiMe3) (which has no bond to the surface), bonded to N and 3 C; counted from free SiMe3(NHSiMe3)'s Si bonded to N and 3 C; its sort is unchecked against measurements", "r²SCAN": -0.46, "HSE06": -0.49, "PBEsol": -0.52}], "agreement": {"margin": 0.1, "all methods": {"on_each_member's_sign": {"agree": 3, "disagree": 0}, "on_each_pair's_order": {"agree": 2, "disagree": 0, "too_close_to_tell": 1}}, "HSE06 against r²SCAN": {"on_each_member's_sign": {"agree": 3, "disagree": 0}, "on_each_pair's_order": {"agree": 2, "disagree": 0, "too_close_to_tell": 1}, "mean_difference": -0.0167, "mean_absolute_difference_as_percent_of_the_mean_size": 4.9, "mean_absolute_difference_in_changes_between_members_as_percent_of_their_mean_size": 8.6}, "PBEsol against r²SCAN": {"on_each_member's_sign": {"agree": 3, "disagree": 0}, "on_each_pair's_order": {"agree": 2, "disagree": 0, "too_close_to_tell": 1}, "mean_difference": -0.0633, "mean_absolute_difference_as_percent_of_the_mean_size": 18.6, "mean_absolute_difference_in_changes_between_members_as_percent_of_their_mean_size": 2.9}}}, {"quantity": "C 1s binding energy from the clean face's vacuum level, in eV", "methods_and_checks": ["Plane-wave PAW DFT in VASP 6.6.1, as the difference of total energies with and without a core hole, corrected on a surface for the hole's periodic images. Each functional takes the same structure, which r²SCAN+rVV10 in our DFT code relaxed, mostly from a learned potential's proposal. Each element's binding energies are tied to one measured line, so the functionals' agreement on their size shows little, and it's their changes between members that test them. The runs have a frozen core, and on our test molecules r²SCAN's 2p shifts of Al, Si, P and S were on average 6 to 7% larger than all-electron PySCF's, by up to 0.6 eV, and some metals' were off by as large a share or more. A small shift whose initial- and final-state parts nearly cancel can be off by a larger one. A member with unlike atoms of an element gives the sort that its note names. Unless the quantity names an element, that atom can be of another element from one member to the next, as the one that binds comes first. Outside metals each face has its own zero, its vacuum level, so a change of binding energy between faces includes that of their potentials, and spectra wouldn't show it as it stands. Members can differ in their site and coverage, and their own records have the known errors."], "members": [{"member": "SiMe3Cl", "note": "1s of C in SiMe3Cl, bonded to 3 H and Si; its sort is unchecked against measurements", "r²SCAN": 289.42, "HSE06": 289.44, "PBEsol": 289.4}, {"member": "SiMe3(NMe2)", "note": "1s of C in SiMe3(NMe2), bonded to 3 H and N; its sort is unchecked against measurements", "r²SCAN": 290.6, "HSE06": 290.6, "PBEsol": 290.52}, {"member": "SiMe3(NHSiMe3)", "note": "1s of C in SiMe3(NHSiMe3) (which has no bond to the surface), bonded to 3 H and Si; its sort is unchecked against measurements", "r²SCAN": 288.83, "HSE06": 288.84, "PBEsol": 288.81}], "agreement": {"margin": 0.1, "all methods": {"on_each_member's_sign": {"agree": 3, "disagree": 0}, "on_each_pair's_order": {"agree": 3, "disagree": 0}}, "HSE06 against r²SCAN": {"on_each_member's_sign": {"agree": 3, "disagree": 0}, "on_each_pair's_order": {"agree": 3, "disagree": 0}, "mean_difference": 0.01, "mean_absolute_difference_as_percent_of_the_mean_size": 0.0, "mean_absolute_difference_in_changes_between_members_as_percent_of_their_mean_size": 1.1}, "PBEsol against r²SCAN": {"on_each_member's_sign": {"agree": 3, "disagree": 0}, "on_each_pair's_order": {"agree": 3, "disagree": 0}, "mean_difference": -0.04, "mean_absolute_difference_as_percent_of_the_mean_size": 0.0, "mean_absolute_difference_in_changes_between_members_as_percent_of_their_mean_size": 3.4}}}, {"quantity": "shift from the substrate's own line, of a surface atom that the species has changed, in eV", "methods_and_checks": ["Plane-wave PAW DFT in VASP 6.6.1, as the difference of total energies with and without a core hole, corrected on a surface for the hole's periodic images. Each functional takes the same structure, which r²SCAN+rVV10 in our DFT code relaxed, mostly from a learned potential's proposal. Each element's binding energies are tied to one measured line, so the functionals' agreement on their size shows little, and it's their changes between members that test them. The runs have a frozen core, and on our test molecules r²SCAN's 2p shifts of Al, Si, P and S were on average 6 to 7% larger than all-electron PySCF's, by up to 0.6 eV, and some metals' were off by as large a share or more. A small shift whose initial- and final-state parts nearly cancel can be off by a larger one. A member with unlike atoms of an element gives the sort that its note names. Unless the quantity names an element, that atom can be of another element from one member to the next, as the one that binds comes first. Outside metals each face has its own zero, its vacuum level, so a change of binding energy between faces includes that of their potentials, and spectra wouldn't show it as it stands. Members can differ in their site and coverage, and their own records have the known errors."], "members": [{"member": "SiMe3Cl", "note": "2p3/2 of surface Mg bonded to 5 O, and to Cl of the species; its sort is unchecked against measurements", "r²SCAN": 0.61, "HSE06": 0.66, "PBEsol": 0.6}, {"member": "SiMe3(NMe2)", "note": "2p3/2 of surface Mg bonded to 5 O, and to N of the species; its sort is unchecked against measurements", "r²SCAN": 0.51, "HSE06": 0.56, "PBEsol": 0.49}], "agreement": {"margin": 0.1, "all methods": {"on_each_member's_sign": {"agree": 2, "disagree": 0}, "on_each_pair's_order": {"agree": 0, "disagree": 0, "too_close_to_tell": 1}}, "HSE06 against r²SCAN": {"on_each_member's_sign": {"agree": 2, "disagree": 0}, "on_each_pair's_order": {"agree": 0, "disagree": 0, "too_close_to_tell": 1}, "mean_difference": 0.05, "mean_absolute_difference_as_percent_of_the_mean_size": 8.9, "mean_absolute_difference_in_changes_between_members_as_percent_of_their_mean_size": null}, "PBEsol against r²SCAN": {"on_each_member's_sign": {"agree": 2, "disagree": 0}, "on_each_pair's_order": {"agree": 0, "disagree": 0, "too_close_to_tell": 1}, "mean_difference": -0.015, "mean_absolute_difference_as_percent_of_the_mean_size": 2.7, "mean_absolute_difference_in_changes_between_members_as_percent_of_their_mean_size": null}}}, {"quantity": "N 1s binding energy from the clean face's vacuum level, in eV", "methods_and_checks": ["Plane-wave PAW DFT in VASP 6.6.1, as the difference of total energies with and without a core hole, corrected on a surface for the hole's periodic images. Each functional takes the same structure, which r²SCAN+rVV10 in our DFT code relaxed, mostly from a learned potential's proposal. Each element's binding energies are tied to one measured line, so the functionals' agreement on their size shows little, and it's their changes between members that test them. The runs have a frozen core, and on our test molecules r²SCAN's 2p shifts of Al, Si, P and S were on average 6 to 7% larger than all-electron PySCF's, by up to 0.6 eV, and some metals' were off by as large a share or more. A small shift whose initial- and final-state parts nearly cancel can be off by a larger one. A member with unlike atoms of an element gives the sort that its note names. Unless the quantity names an element, that atom can be of another element from one member to the next, as the one that binds comes first. Outside metals each face has its own zero, its vacuum level, so a change of binding energy between faces includes that of their potentials, and spectra wouldn't show it as it stands. Members can differ in their site and coverage, and their own records have the known errors."], "members": [{"member": "SiMe3(NMe2)", "note": "1s of N in SiMe3(NMe2), bonded to 2 C and Si, and to Mg of the surface; its sort is unchecked against measurements", "r²SCAN": 403.74, "HSE06": 403.76, "PBEsol": 403.84}, {"member": "SiMe3(NHSiMe3)", "note": "1s of N in SiMe3(NHSiMe3) (which has no bond to the surface), bonded to H and 2 Si; its sort is unchecked against measurements", "r²SCAN": 402.7, "HSE06": 402.7, "PBEsol": 402.73}], "agreement": {"margin": 0.1, "all methods": {"on_each_member's_sign": {"agree": 2, "disagree": 0}, "on_each_pair's_order": {"agree": 1, "disagree": 0}}, "HSE06 against r²SCAN": {"on_each_member's_sign": {"agree": 2, "disagree": 0}, "on_each_pair's_order": {"agree": 1, "disagree": 0}, "mean_difference": 0.01, "mean_absolute_difference_as_percent_of_the_mean_size": 0.0, "mean_absolute_difference_in_changes_between_members_as_percent_of_their_mean_size": 1.9}, "PBEsol against r²SCAN": {"on_each_member's_sign": {"agree": 2, "disagree": 0}, "on_each_pair's_order": {"agree": 1, "disagree": 0}, "mean_difference": 0.065, "mean_absolute_difference_as_percent_of_the_mean_size": 0.0, "mean_absolute_difference_in_changes_between_members_as_percent_of_their_mean_size": 6.7}}}]}